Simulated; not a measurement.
{"formula": "FeSO3·3H2O", "space_group": "P2_1/c", "property": "band gap and magnetic moments under pressure", "method": {"name": "r²SCAN+U+rVV10 (U = 2.5 eV on Fe), from cells of slightly less and more volume with the shape and atoms relaxed, at 0 K", "program": "dft", "known_error": "In our tests of r²SCAN on nine mostly stiff crystals without moments, the gap's dE/d ln V was on average 1.0 eV from the measured one and its dE/dP 7 meV per GPa, though a soft crystal's error per GPa can be many times that, and those tests say nothing of a magnet's slopes."}, "notes": ["Its molecules, chains or layers are only weakly bound to one another, so the modulus, and any slope per GPa, is rough.", "The remaining notes are on the crystal's structure and ground state.", "In our tests on oxides, the gap in r²SCAN with a U missed measured ones by 0.5 eV on average, and was about as often too wide as too narrow.", "r²SCAN+U+rVV10 can choose the wrong magnetic order, or give one to a crystal that really has none."], "caution": "Some of these results are doubtful; see the notes after them.", "values": {"gap_slope_with_pressure_meV_per_GPa": -13.6, "gap_slope_with_log_volume_eV": 0.53, "least_direct_gap_slope_with_log_volume_eV": 0.31, "log_moment_slope_with_log_volume": 0.01, "hydrostatic_bulk_modulus_GPa": 38.9}, "structure": {"cell": {"a": 7.226, "b": 7.898, "c": 9.066, "beta": 104.44}, "sites": [["Fe", "4e", 0.1603, 0.1439, 0.4799], ["H", "4e", 0.1463, 0.0664, 0.1197], ["H", "4e", 0.2423, -0.001, 0.9905], ["H", "4e", 0.3233, 0.5128, 0.2585], ["H", "4e", 0.3874, 0.1773, 0.7573], ["H", "4e", 0.4864, 0.0724, 0.3669], ["H", "4e", 0.4756, 0.7275, 0.0184], ["S", "4e", 0.1539, 0.7083, 0.8104], ["O", "4e", 0.0184, 0.1798, 0.2568], ["O", "4e", 0.1032, 0.6222, 0.9492], ["O", "4e", 0.2118, 0.1003, 0.0429], ["O", "4e", 0.312, 0.6654, 0.3849], ["O", "4e", 0.3528, 0.077, 0.691], ["O", "4e", 0.4254, 0.1707, 0.4008]], "relaxed_in": "r²SCAN+U+rVV10 (U = 2.5 eV on Fe)", "starting_structure": "a calculated one from the Materials Project"}, "ground_state": {"method": "r²SCAN+U+rVV10", "program": "dft", "energy_above_hull_meV_per_atom": 32, "band_gap_eV": 3.51, "magnetic_order": "antiferromagnetic"}, "notes_on_the_results": {"notes": ["With 2% less and more volume (steps of 0.02 in ln V), and the shape and atoms relaxed, in the same magnetic order, the pressure changes by +0.82 and −0.73 GPa, which is a bulk modulus of 38.9 GPa. Each 1% of volume changes a by 0.45%, b by 0.29% and c by 0.29%, and the angles too.", "The r²SCAN+U+rVV10 gap changes by −12 meV when squeezed and by +10 meV when stretched, so dE/d ln V is 0.53 eV and dE/dP is −13.6 meV per GPa.", "The least direct gap changes by −7 meV when squeezed and by +5 meV when stretched, so its dE/d ln V is 0.31 eV and its dE/dP is −7.9 meV per GPa.", "The integral of the spin density's size, which is 0.29 μB per atom, changes by −0.01% when squeezed and by +0.01% when stretched, so d ln m/d ln V is 0.01.", "A slope of under 1 eV in the volume is within the method's error, so even its sign is unsure."]}, "run_times": {"this_property": ["r²SCAN+U+rVV10 relaxation in a fixed cell, 7 runs (56 atoms, 80 k-points, spin-polarised): from 76 s (2 steps) to 5.1 min (7 steps) on 16 vCPUs (AMD EPYC), summing to 23 min.", "r²SCAN+U+rVV10 single point with band energies, 3 runs (56 atoms, 80 k-points, bands at 41 k-points, spin-polarised): 63 to 83 s each on 16 vCPUs (AMD EPYC), summing to 3.8 min.", "Together these used 7.3 vCPU-hours."]}}